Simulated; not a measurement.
{"formula": "Zn2P4O12·8H2O", "space_group": "P-1", "property": "effective masses", "method": {"name": "r²SCAN without spin–orbit coupling or phonons, as the bare bands' conductivity masses, averaged over each edge's carriers at 300 K", "program": "The DFT code and BoltzTraP2 26.3.1", "known_error": "We have no test on bands as narrow as its holes', whose masses depend strongly on the functional, and whose real carriers often hop as small polarons, while in our tests the electrons' masses of 12 semiconductors were 8% off HSE06's."}, "notes": ["A carrier's mass is the harmonic mean over directions.", "The distance to the next band is the least at one k-point, among the states within 0.1 eV of the edge.", "A density-of-states mass gives the effective density of states at 300 K, and can lie under the conductivity mass where a band isn't parabolic.", "Values are capped at 50 mₑ. A heavier mass is only rough, and the interpolation's noise can make it far too light.", "Coordinates of k are in the reciprocal axes of the conventional cell.", "The remaining notes are on the crystal's structure and ground state.", "A real form can lie above another if it is made at high pressure or temperature. DFT can also misrank two forms, as r²SCAN puts rutile above anatase, and hcp Co above bcc.", "The gap in r²SCAN is typically 20 to 30% too narrow, by our tests."], "caution": "The crystal's structure or ground state is in some doubt; see the notes after the results.", "values": {"electron_mass_mₑ": 0.51, "electron_masses_by_direction_mₑ": {"at 17° from [1−10]": 0.5, "at 15° from c": 0.51, "at 26° from [111]": 0.53}, "electron_density_of_states_mass_mₑ": 0.51, "effective_density_of_conduction_states_at_300_K_per_cm3": 9e+18, "conduction_bottom_at": "Γ", "distance_to_the_next_conduction_band_eV": 2.25, "hole_mass_mₑ": 11, "hole_masses_by_direction_mₑ": {"at 5° from [111]": 5.1, "at 7° from [10−1]": 21, "at 21° from [1−10]": "over 50"}, "hole_density_of_states_mass_mₑ": 9.6, "effective_density_of_valence_states_at_300_K_per_cm3": 7.4e+20, "valence_top_at": "zone-boundary point k = (0.5, 0.5, −0.5)", "distance_to_the_next_valence_band_eV": 0.01}, "structure": {"cell": {"a": 7.066, "b": 7.121, "c": 8.619, "alpha": 101.37, "beta": 106.19, "gamma": 96.43}, "sites": [["Zn", "1a", 0, 0, 0], ["Zn", "1g", 0, 0.5, 0.5], ["H", "2i", 0.0228, 0.3553, 0.7778], ["H", "2i", 0.1685, 0.5441, 0.2601], ["H", "2i", 0.1997, 0.7724, 0.8679], ["H", "2i", 0.2527, 0.324, 1.0216], ["H", "2i", 0.2702, 0.1704, 0.8721], ["H", "2i", 0.3323, 0.8755, 0.0542], ["H", "2i", 0.4214, 0.652, 0.1802], ["H", "2i", 0.4868, 0.4789, 0.712], ["P", "2i", 0.2703, 0.1749, 0.4157], ["P", "2i", 0.34, 0.9054, 0.6302], ["O", "2i", 0.0452, 0.5605, 0.2872], ["O", "2i", 0.1679, 0.1314, 0.2351], ["O", "2i", 0.1729, 0.2227, 0.9225], ["O", "2i", 0.1975, 0.8133, 0.9826], ["O", "2i", 0.2027, 0.7487, 0.6566], ["O", "2i", 0.2429, 0.3515, 0.5275], ["O", "2i", 0.2143, 0.9851, 0.4796], ["O", "2i", 0.395, 0.5221, 0.1972], ["O", "2i", 0.4461, 0.0705, 0.7771], ["O", "2i", 0.5082, 0.1949, 0.4521]], "relaxed_in": "r²SCAN", "starting_structure": "a measured one from the Crystallography Open Database"}, "ground_state": {"method": "r²SCAN", "program": "dft", "energy_above_hull_meV_per_atom": 22, "magnetic_order": "none"}, "notes_on_the_results": {"notes": ["Holes, whose edge lies at the zone-boundary point k = (0.5, 0.5, −0.5): 5.13 mₑ at 5° from [111], 20.6 at 7° from [10−1] and 52 at 21° from [1−10], with a harmonic mean of 11.4. Their density-of-states mass, with all bands and valleys, is 9.56 mₑ. At the edge's own wavevector, the next band lies 0.16 eV lower. Among the states within 0.1 eV of the edge, that vertical distance falls to about 0.01 eV.", "The remaining notes are on the crystal's structure and ground state.", "The crystal lies 22 meV per atom above another structure of this formula, one from the Materials Project in space group P2_1/c."]}, "run_times": {"this_property": ["r²SCAN single point with band energies, 5 runs (42 atoms, 36 k-points): from 18 s (bands at 74 k-points) to 46 s (bands at 320 k-points) on 16 vCPUs (AMD EPYC), summing to 2.5 min.", "BoltzTraP2, band interpolation and Boltzmann transport (42 atoms, 6 bands, 602 irreducible k-points): 5 s on 4 vCPUs (AMD EPYC).", "Together these used 40 vCPU-minutes."]}}